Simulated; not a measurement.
{"formula": "C12H8CuN4O2", "space_group": "P2_1", "property": "effective masses", "method": {"name": "r²SCAN+rVV10 without spin–orbit coupling or phonons, as the bare bands' conductivity masses, averaged over each edge's carriers at 300 K", "program": "The DFT code and BoltzTraP2 26.3.1"}, "notes": ["The layers lie in the bc plane.", "A carrier's mass is the harmonic mean over directions.", "The distance to the next band is the least at one k-point, among the states within 0.1 eV of the edge.", "A density-of-states mass is that of one band with both spins which would hold as many carriers.", "The moments are held in their order, which a real crystal may have lost at 300 K. Another order, even of nearly the same energy, can halve or double a heavy mass.", "Values are capped at 50 mₑ. A heavier mass is only rough, and the interpolation's noise can make it far too light.", "Coordinates of k are in the reciprocal axes of the conventional cell.", "The remaining notes are on the crystal's structure and ground state.", "r²SCAN makes azides too stable beside N₂. So an azide can seem stable though the real one would release energy by giving off N₂.", "r²SCAN binds monovalent Cu in oxides too weakly against divalent Cu and the metal, by about 0.1 eV for each Cu atom in our test against measurement. So it makes Cu₂O unstable against CuO and Cu, though the real one is stable.", "Without a U, the gap in r²SCAN+rVV10 of a compound with moments on an open d shell can be several times too narrow.", "r²SCAN+rVV10 can choose the wrong magnetic order, or give one to a crystal that really has none."], "caution": "Some of these results are doubtful; see the notes after them.", "values": {"electron_mass_mₑ": 6.2, "electron_masses_by_direction_mₑ": {"along a": 2.5, "along b": 12, "normal to the ab plane": "over 50"}, "electron_mass_within_layers_mₑ": 16, "electron_density_of_states_mass_mₑ": 4.1, "effective_density_of_conduction_states_at_300_K_per_cm3": 2.1e+20, "conduction_bottom_at": "zone-boundary point k = (0, 0, 0.5)", "distance_to_the_next_conduction_band_of_its_spin_eV": 0.0, "distance_to_the_conduction_bottom_of_the_other_spin_eV": 1.1, "hole_mass_mₑ": 12, "hole_masses_by_direction_mₑ": {"along b": 5.1, "along a": 23, "normal to the ab plane": "over 50"}, "hole_mass_within_layers_mₑ": 9.8, "hole_density_of_states_mass_mₑ": 5.8, "effective_density_of_valence_states_at_300_K_per_cm3": 3.5e+20, "valence_top_at": "Γ", "distance_to_the_next_valence_band_of_its_spin_eV": 0.09, "distance_to_the_valence_top_of_the_other_spin_eV": 0.06}, "structure": {"cell": {"a": 8.358, "b": 6.27, "c": 11.516, "beta": 109.5}, "sites": [["Cu", "2a", 0.0126, -0.004, 0.0105], ["C", "2a", 0.1295, 0.2279, 0.8386], ["C", "2a", 0.1264, 0.0689, 0.6387], ["C", "2a", 0.1582, 0.081, 0.5281], ["C", "2a", 0.1721, 0.2364, 0.7229], ["C", "2a", 0.1688, 0.1762, 0.2772], ["C", "2a", 0.2399, 0.2595, 0.5007], ["C", "2a", 0.2533, 0.4153, 0.6964], ["C", "2a", 0.2765, 0.2719, 0.3843], ["C", "2a", 0.2878, 0.4253, 0.587], ["C", "2a", 0.3381, 0.2721, 0.1645], ["C", "2a", 0.4189, 0.3783, 0.3754], ["C", "2a", 0.4499, 0.3784, 0.2645], ["O", "2a", 0.1029, 0.047, 0.8763], ["O", "2a", 0.1222, 0.4053, 0.8886], ["N", "2a", 0.1531, 0.7319, 0.0542], ["N", "2a", 0.1982, 0.1757, 0.1703], ["N", "2a", 0.2894, 0.7326, 0.0388], ["N", "2a", 0.4207, 0.7326, 0.0283], ["H", "2a", 0.0664, 0.9292, 0.6611], ["H", "2a", 0.0519, 0.0996, 0.2759], ["H", "2a", 0.1224, 0.9485, 0.464], ["H", "2a", 0.2891, 0.5447, 0.7625], ["H", "2a", 0.3495, 0.5657, 0.5671], ["H", "2a", 0.3604, 0.2656, 0.0771], ["H", "2a", 0.4403, 0.9579, 0.7452], ["H", "2a", 0.5069, 0.4557, 0.4556]], "relaxed_in": "r²SCAN+rVV10", "starting_structure": "a measured one from the Crystallography Open Database"}, "ground_state": {"method": "r²SCAN+rVV10", "program": "dft", "energy_above_hull_meV_per_atom": 289, "magnetic_order": "ferromagnetic", "kind_of_order_is_decided_in_this_method": false}, "notes_on_the_results": {"notes": ["The conduction band comes within 0.02 eV of its bottom at Γ too.", "Electrons, whose edge lies at the zone-boundary point k = (0, 0, 0.5): 2.52 mₑ along a, 12.2 along b and 2800 normal to the ab plane, with a harmonic mean of 6.25. Within the layers the mass runs from 12.2 mₑ along b to 22.4 along c, with a harmonic mean of 15.8. Their band comes within 0.02 eV of that edge at Γ, where the gap counts as direct. Their density-of-states mass, that of one band with both spins which would hold as many carriers as all their valleys do, is 4.10 mₑ. At the edge's own wavevector, the next band of its spin lies 0.14 eV higher. Among the states within 0.1 eV of the edge, that vertical distance falls to zero. The other spin's edge lies about 1.10 eV higher.", "Holes, whose edge lies at Γ: 5.08 mₑ along b, 22.6 along a and 430 normal to the ab plane, with a harmonic mean of 12.3. Within the layers the mass runs from 5.08 mₑ along b to 130 along c, with a harmonic mean of 9.79, or 9.22 with the heavier counted as 50. Their density-of-states mass, that of one band with both spins which would hold as many carriers as all their valleys do, is 5.81 mₑ. At the edge's own wavevector, the next band of its spin lies 0.24 eV lower. Among the states within 0.1 eV of the edge, that vertical distance falls to about 0.09 eV. The other spin's edge lies about 0.06 eV lower.", "HSE06 puts the conduction bottom at Γ, so the electrons' masses may differ from these.", "HSE06 puts the valence top at zone-boundary point k = (0.5, 0, −0.5), so the holes' masses may differ from these.", "The gap of these bands, 1.29 eV, is well under HSE06's, 3.12, but HSE06 can overstate the gaps of such compounds, so either may be the nearer.", "The remaining notes are on the crystal's structure and ground state.", "Its volume ends 5% smaller than in the measured structure from which it began. The calculation leaves out thermal and zero-point expansion.", "The magnetic order is undecided, since the lowest states are too close to rank with confidence.", "The gap depends on the order: in r²SCAN+rVV10 and on the same k-points, another state, with opposed spins and no net moment, has a gap that is 0.09 eV wider."], "on_the_method": {"known_error": "We have no test on magnets or on bands as narrow as its electrons' and holes', whose masses depend strongly on the functional, and whose real carriers often hop as small polarons."}}, "run_times": {"this_property": ["r²SCAN+rVV10 single point with band energies, 6 runs (54 atoms, 72 k-points, spin-polarised): from 29 s (bands at 1 k-point) to 4.2 min (bands at 320 k-points) on 16 vCPUs (AMD EPYC), summing to 15 min.", "BoltzTraP2, band interpolation and Boltzmann transport (54 atoms, 7 bands, 305 irreducible k-points): 4 s on 4 vCPUs (AMD EPYC).", "Together these used 4.0 vCPU-hours."]}}